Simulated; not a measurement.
{"formula": "RbPdI2Br6", "space_group": "P1", "property": "relaxed structure and formation energy", "method": {"name": "r²SCAN+rVV10", "program": "dft"}, "notes": ["The values with spin–orbit coupling rest on a further run, with no atom moved and the spins started along c. All the others leave it out.", "The hull is built from a list of measured and predicted phases of these elements, in the same method. Most of those were relaxed by a learned potential and then loosely by DFT, which in a few left the potential's cell as it was.", "In our tests the cohesive energies of 22 transition metals missed by 0.4 eV per atom on average, and a compound carries its elements' errors in proportion.", "A label such as I1 counts that element's sites, in the structure's order.", "The formation energy is relative to bcc Rb, fcc Pd (ferromagnetic in r²SCAN+rVV10, unlike the real metal; the moments lower that metal by about 10 meV per Pd atom), solid I₂ and solid Br₂.", "Our list of phases has no other structure of this formula, so none was compared.", "Its gap is called direct or indirect in the zone of the magnetic cell, which is twice as large as the crystal's primitive cell and folds its bands.", "Without a U, the gap in r²SCAN+rVV10 of a compound with moments on an open d shell can be several times too narrow.", "r²SCAN+rVV10 can choose the wrong magnetic order, or give one to a crystal that really has none."], "caution": "Some of these results are doubtful; see the notes after them.", "structure": {"cell": {"a": 7.144, "b": 8.412, "c": 8.588, "alpha": 91.64, "beta": 112.58, "gamma": 125.72}, "sites": [["Rb", "1a", 0, 0, 0], ["Pd", "1a", 0.0941, 0.6131, 0.6901], ["I", "1a", 0.7469, 0.8568, 0.3278], ["I", "1a", 0.7768, 0.4379, 0.0737], ["Br", "1a", 0.117, 0.9192, 0.6452], ["Br", "1a", 0.1241, 0.3463, 0.7667], ["Br", "1a", 0.4289, 0.7438, 0.5977], ["Br", "1a", 0.4362, 0.8688, 0.0327], ["Br", "1a", 0.7085, 0.3466, 0.3551], ["Br", "1a", 0.7153, 0.4766, 0.7464]], "relaxed_in": "r²SCAN+rVV10", "before_relaxation": {"source": "a calculated one from the Alexandria database", "space_group": "P1", "cell": {"a": 7.767, "b": 8.439, "c": 8.502, "alpha": 94.72, "beta": 113.78, "gamma": 117.1}, "sites": [["Rb", "1a", 0, 0, 0], ["Pd", "1a", 0.208, 0.5889, 0.7388], ["I", "1a", 0.82, 0.8179, 0.3642], ["I", "1a", 0.9206, 0.4206, 0.1178], ["Br", "1a", 0.1834, 0.8701, 0.6711], ["Br", "1a", 0.2686, 0.3378, 0.8326], ["Br", "1a", 0.4901, 0.6781, 0.6395], ["Br", "1a", 0.5101, 0.8412, 0.0839], ["Br", "1a", 0.8814, 0.3319, 0.4015], ["Br", "1a", 0.8864, 0.4926, 0.799]]}}, "values": {"formation_energy_eV_per_atom": -0.507, "energy_above_hull_meV_per_atom": 103, "cohesive_energy_eV_per_atom": 2.21, "band_gap_eV": 0.36, "gap_is_direct": false, "least_direct_gap_eV": 0.54, "density_g_per_cm3": 4.22, "volume_Å3_per_atom": 36.42, "magnetic_order": "antiferromagnetic", "kind_of_order_is_decided_in_this_method": false, "net_moment_μB_per_formula_unit": 0.0, "formation_energy_with_spin_orbit_eV_per_atom": -0.508, "band_gap_with_spin_orbit_eV": 0.32, "dimensions_of_bonding": 3, "is_polar": true, "nearest_neighbours_Å": {"Pd–Br": 2.45, "I–Br": 2.69, "Rb–Br": 3.42}, "neighbours": {"Rb": "7 Br at 3.42 to 3.79 Å and 3 I (1 at 3.77, 1 at 4.18 and 1 at 4.25 Å) [1 more I at 4.90 Å]", "Pd": "6 Br at 2.45 to 2.69 Å [PdBr₆ octahedron, angles 82 to 97°]", "I1": "2 Br at 2.70 and 2.73 Å (170° apart) and 1 Rb at 3.77 Å", "I2": "2 Br at 2.69 and 2.73 Å (166° apart) and 2 Rb at 4.18 and 4.25 Å", "Br1, Br5 and Br6": "1 Pd at 2.51 to 2.69 Å, 1 I at 2.69 to 2.73 Å (Pd–Br–I 118 to 120°) and 1 Rb at 3.60 to 3.72 Å", "Br2 and Br3": "1 Pd at 2.45 to 2.46 Å and 1 Rb at 3.42 to 3.46 Å", "Br4": "1 Pd at 2.69 Å, 1 I at 2.70 Å (Pd–Br–I 133°) and 2 Rb at 3.64 and 3.79 Å"}, "lowest_mixture_of_other_formulas": [{"formula": "Rb2PdBr6", "space_group": "Fm-3m", "share_of_atoms": 0.45, "formation_energy_eV_per_atom": -1.149, "structure_is_from": "the Materials Project"}, {"formula": "IBr", "space_group": "Cmcm", "share_of_atoms": 0.25, "formation_energy_eV_per_atom": -0.07, "structure_is_from": "the Materials Project"}, {"formula": "PdBr3", "space_group": "C2/c", "share_of_atoms": 0.2, "formation_energy_eV_per_atom": -0.351, "structure_is_by_analogy": true}, {"formula": "I3Br", "space_group": "Pmmn", "share_of_atoms": 0.1, "formation_energy_eV_per_atom": -0.052, "structure_is_by_analogy": true}], "energy_above_that_mixture_meV_per_atom": 103}, "notes_on_the_results": {"notes": ["DFT reaches this structure both by itself and after a learned potential has taken the relaxation's first steps. No distortion of lower symmetry was looked for, except any that an order of spins or orbitals brings, so the crystal may be unstable against one.", "Its opposed spins lie so far apart that its lead over parallel ones probably comes from another filling of the orbitals, and not from their coupling, so the kind of order isn't decided.", "The crystal's relaxation moved far from the starting structure."], "on_the_method": {"known_error": "On compounds with a large volume per atom in our tests, it missed measured formation enthalpies by 0.06 eV per atom and volumes by 1.7% on average. Its competing phases and elements may have used any of our builds. Put on one zero, their energies agreed within 0.13 meV per atom in nine of ten, but about one magnetic run in fifty ended in another state."}}, "run_times": {"relaxation_and_ground_state": ["The learned potential PET-MAD, first guess at the structure, which DFT may not use (10 atoms): 13 s on 4 vCPUs (AMD EPYC).", "r²SCAN+rVV10 single point, 22 runs (spin-polarised): from 7 s (10 atoms, 36 k-points, light settings) to 50 s (10 atoms, 192 k-points) on 16 vCPUs (Intel Xeon), summing to 7.6 min.", "r²SCAN+rVV10 single point (10 atoms, 36 k-points, light settings): 20 s on 4 vCPUs (Intel Xeon).", "r²SCAN+rVV10 relaxation, 6 runs (spin-polarised): from 14 s (10 atoms, 36 k-points, 2 steps) to 3.8 min (20 atoms, 72 k-points, 8 steps) on 16 vCPUs (Intel Xeon), summing to 8.3 min.", "r²SCAN+rVV10 single point with band energies, 4 runs (20 atoms, spin-polarised): from 29 s (24 k-points, bands at 14 k-points) to 2.6 min (72 k-points, bands at 131 k-points) on 16 vCPUs (Intel Xeon), summing to 6.7 min.", "r²SCAN+rVV10+SOC single point with band energies (20 atoms, 24 k-points, bands at 14 k-points): 1.8 min on 16 vCPUs (Intel Xeon).", "Together these used 6.5 vCPU-hours."]}}